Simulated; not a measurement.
{"formula": "YBiO3", "space_group": "Pnma", "property": "Seebeck coefficient against doping and temperature", "of": {"carriers": "electrons"}, "method": {"name": "Boltzmann equation at a constant relaxation time, on HSE06's bands with spin–orbit coupling, as our own script fitted them to its levels and r²SCAN's", "program": "The DFT code and BoltzTraP2 26.3.1", "known_error": "In our only tests with gaps over 1 eV in r²SCAN, on three oxides and TiCoSb, whose gaps reach 2.2 eV, it fell short of all 14 measured coefficients, typically by a third. Our checks add no k-points between the lines that a note describes, so a value can occasionally be off by several times what they show, above all where many bands cross near an edge, as in a supercell."}, "notes": ["Each mass is that of one parabolic band with as many electrons and the same conductivity or Seebeck coefficient.", "The values without an axis are for grains of all orientations side by side.", "While one sign of carrier conducts, the coefficient depends on how the relaxation time changes with energy, and not on its length. The second set of values has scattering in proportion to the density of states, which in doped crystals missed measurements by more, nearly always falling short, and sometimes had the wrong sign.", "Doping only moves the Fermi level in the static crystal's bands, which is crude at 10²¹ per cm³. Phonon drag and polarons are left out, and whether the crystal can be so doped or so heated isn't calculated.", "The remaining notes are on the crystal's structure and ground state.", "With spin–orbit coupling a gap in r²SCAN is usually too narrow, so it needn't be nearer the real one than the gap without."], "caution": "Some of these results are doubtful; see the notes after them.", "values": {"net_doping_per_cm3": [1e+18, 1e+19, 1e+20, 1e+21], "seebeck_coefficient_microvolt_per_K": {"300 K": [-667, -469, -276, -104], "600 K": [-746, -547, -350, -157], "900 K": [-779, -581, -382, -185]}, "seebeck_coefficient_with_scattering_by_density_of_states_microvolt_per_K": {"300 K": [-576, -380, -202, -73], "600 K": [-698, -500, -306, -134], "900 K": [-754, -556, -359, -172]}, "seebeck_coefficient_by_axis_microvolt_per_K": {"a": {"300 K": [-661, -463, -271, -98], "600 K": [-735, -537, -339, -145], "900 K": [-766, -567, -369, -170]}, "b": {"300 K": [-669, -471, -276, -91], "600 K": [-728, -529, -331, -132], "900 K": [-754, -556, -357, -156]}, "c": {"300 K": [-675, -478, -286, -126], "600 K": [-777, -579, -382, -193], "900 K": [-813, -615, -416, -218]}}, "conductivity_over_relaxation_time_1e18_per_ohm_m_s": {"300 K": [0.016, 0.16, 1.6, 15], "600 K": [0.014, 0.14, 1.4, 13], "900 K": [0.012, 0.12, 1.2, 12]}, "conductivity_over_relaxation_time_by_axis_1e18_per_ohm_m_s": {"a": {"300 K": [0.021, 0.21, 2.1, 19], "600 K": [0.018, 0.18, 1.7, 16], "900 K": [0.015, 0.15, 1.4, 13]}, "b": {"300 K": [0.015, 0.15, 1.5, 14], "600 K": [0.012, 0.12, 1.2, 11], "900 K": [0.0097, 0.097, 0.96, 8.4]}, "c": {"300 K": [0.012, 0.12, 1.2, 12], "600 K": [0.012, 0.12, 1.2, 13], "900 K": [0.013, 0.13, 1.3, 13]}}, "fermi_level_above_the_conduction_band_bottom_eV": {"300 K": [-0.13, -0.07, 0.0, 0.09], "600 K": [-0.32, -0.2, -0.08, 0.07], "900 K": [-0.53, -0.35, -0.17, 0.03]}, "conductivity_mass_in_electron_masses": {"300 K": [1.7, 1.7, 1.8, 1.9], "600 K": [2.0, 2.0, 2.0, 2.2], "900 K": [2.3, 2.3, 2.3, 2.4]}, "seebeck_mass_in_electron_masses": {"300 K": [3.8, 3.8, 3.9, 3.7], "600 K": [3.5, 3.5, 3.5, 3.3], "900 K": [3.0, 3.0, 3.0, 2.8]}, "highest_power_factor_over_relaxation_time_1e10_W_per_m_K2_s": {"300 K": 18, "600 K": 32, "900 K": 39}, "doping_at_that_power_factor_per_cm3": {"300 K": 5e+20, "600 K": 8e+20, "900 K": 1e+21}, "seebeck_coefficient_at_that_power_factor_microvolt_per_K": {"300 K": -152, "600 K": -176, "900 K": -185}, "gap_of_these_bands_eV": 3.56}, "structure": {"cell": {"a": 6.233, "b": 8.395, "c": 5.755}, "sites": [["Y", "4a", 0, 0, 0], ["Bi", "4c", 0.0302, 0.25, 0.4875], ["O", "4c", 0.4486, 0.25, 0.6484], ["O", "8d", 0.1798, 0.567, 0.6638]], "relaxed_in": "r²SCAN", "starting_structure": "a calculated one from the Alexandria database"}, "ground_state": {"method": "r²SCAN", "program": "dft", "energy_above_hull_meV_per_atom": 53, "magnetic_order": "none"}, "notes_on_the_results": {"notes": ["The bands are r²SCAN's, corrected by a fit to HSE06's own levels at 38 k-points. Near the edges the fit misses a point that is left out of it by about 1 meV, on average.", "The bands have a gap of 3.56 eV, against a gap of 2.95 eV in r²SCAN with spin–orbit coupling.", "Within 0.3 eV of their bottom, the conduction bands have minima at Γ (one valley), at a point near k = (0, 0.5, 0.42) (2 valleys, 0.02 eV higher) and at the zone-boundary point k = (0.5, 0, 0.5) (one valley, 0.15 eV higher). Here k is in the reciprocal axes of the conventional cell. Valleys with a barrier of under 15 meV between them count as one. Where two bands cross, the interpolation can make the crossing look like a valley.", "The sums count the calculated bands' states within 1.2 eV of the band edges, with BoltzTraP2's limit on the Fermi function's argument (fd._FD_XMAX) set to 60. For the second set, our script finds the mean squared velocity at each energy in bins of 0.005 meV, on up to eight randomly shifted k-meshes.", "BoltzTraP2 interpolated the bands from 341 k-points that symmetry leaves distinct, and misses further points near the edges by about 1 meV. The crystal's lattice planes lie up to 8.4 Å apart, so each k-point near a band edge was put on a line of 16 across the zone, at right angles to those planes. As a check, the sums were repeated with lines of half as many, and with a Fourier series that is smoother from one line to the next, each time with other random shifts. That changes the given tables of Seebeck coefficients and conductivities by 1% or less, with a coefficient's size taken as at least 86 μV/K and at most 500.", "The highest power factor is sought among the dopings of 10¹⁷ to 10²¹ per cm³ that give the coefficient the carriers' own sign, and leave the Fermi level within 0.5 eV of the gap. At 900 K it is still rising at one of those limits.", "The remaining notes are on the crystal's structure and ground state.", "Without spin–orbit coupling, a wide gap in r²SCAN of an oxide of Bi is typically within about 10% of the measured edge of absorption."]}, "run_times": {"this_property": ["r²SCAN+SOC single point with band energies, 6 runs (20 atoms, 36 k-points): from 8 s (bands at 4 k-points) to 68 s (bands at 68 k-points) on 16 vCPUs, summing to 2.6 min.", "Gaussian-process model of a hybrid's correction to the bands, 3 runs: 1 to 2 s each on 4 vCPUs (AMD EPYC), summing to 5 s.", "HSE06+SOC single point with band energies, 4 runs (20 atoms, 18 k-points, light settings): from 92 s to 2.6 min (both of those: bands at 6 k-points) on 32 vCPUs (Intel Xeon), summing to 7.5 min.", "r²SCAN+SOC single point with band energies, 3 runs (20 atoms, 36 k-points): from 36 s (bands at 68 k-points) to 2.1 min (bands at 69 k-points) on 16 vCPUs (Intel Xeon), summing to 4.2 min.", "BoltzTraP2, band interpolation and Boltzmann transport, 3 runs (20 atoms, 8 bands): from 9 s (189 irreducible k-points) to 11 s (341 irreducible k-points) on 4 vCPUs (AMD EPYC), summing to 30 s.", "BoltzTraP2, band interpolation and search for valleys (20 atoms, 8 bands, 141 irreducible k-points): 2 s on 4 vCPUs (AMD EPYC).", "Together these used 5.9 vCPU-hours."]}}